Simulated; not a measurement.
{"formula": "ZrSiSe", "space_group": "P4/nmm", "property": "dilute substitutional solute", "of": {"solute": "Ga"}, "method": {"name": "r²SCAN supercell, relaxed in a fixed cell and corrected for its strain", "program": "dft", "known_error": "In pure non-magnetic metals, plain r²SCAN missed 22 measured heats of solution by 0.13 eV on average and up to 0.5, 32 changes of volume by 0.6 Å³ and up to 3.8, with transition metals' the worst, and 18 bindings with a vacancy by 0.07 eV and up to 0.2, and all three heats at saturation were 0.3 to 0.7 eV too high; no compound was checked."}, "notes": ["One atom of Ga took the place of one of Si or Se or Zr in a supercell of 48 atoms that repeats every 10.2 Å, and the atoms were relaxed in the fixed cell. Each of three unlike sites was calculated."], "structure": {"origin_choice": 2, "cell": {"a": 3.604, "c": 8.681}, "sites": [["Zr", "2c", 0.25, 0.25, 0.2485], ["Si", "2a", 0.75, 0.25, 0], ["Se", "2c", 0.25, 0.25, 0.6301]], "relaxed_in": "r²SCAN", "starting_structure": "a measured one from the Crystallography Open Database"}, "values": {"replaces": "Si", "heat_of_solution_from_its_element_eV": -0.17, "chemical_potential_of_the_replaced_atom_for_that_heat_from_its_element_eV": -0.46, "heat_of_solution_at_saturation_eV": 0.03, "change_of_volume_Å3_per_solute_atom": 2.2}, "ground_state": {"method": "r²SCAN", "program": "dft", "energy_above_hull_meV_per_atom": 0, "magnetic_order": "none"}, "notes_on_the_results": {"notes": ["Its heat of solution on Si is −0.17 eV, counted from α-Ga (space group Cmce), so dissolving it gives off heat. That is for the growth of the host that favours the solute most, with a chemical potential, counted from the element at 0 K, of −0.46 eV for Si, in equilibrium with solid Zr₂Se₃ (structure by analogy) and solid ZrSi from the Materials Project. The heat would be 1.40 eV on Se and 2.38 eV on Zr, in the growth that favours each. So those differences needn't be site preferences. The Ga prefers the site of Si to that of Se by 1.56 eV where the host is grown poorest in Si or Se, and the site of Si to that of Se by 1.63 eV where it is poorest in Zr. At saturation the heat on Si is 0.03 eV, with chemical potentials, counted from the elements at 0 K, of −0.12 eV for Ga and −0.39 eV for Si, in equilibrium with solid ZrGa₃ from the Materials Project and solid Zr₂Se₃ (structure by analogy). That heat depends on how stable solid Zr₂Se₃ really is, for which only a predicted structure was used. With little or no cost even then, it may dissolve far beyond the dilute limit, or form a compound that isn't listed.", "With the Ga on Si, relaxing moves the nearest atoms: 4 Si by 0.01 Å outwards; 4 Zr by 0.04 Å outwards. The Ga stays on the site, and as nearest neighbours has 4 Si at 2.55 Å and 4 Zr at 2.85 Å. By the cell's stress and the host's bulk modulus, each atom of Ga would swell the crystal by 2.2 Å³, or 12% of a mean atom's volume. This state has no moments, and no run started with one on the solute.", "On Se the Ga would change the volume by +0.8 Å³, and has 4 Zr at 2.68 Å. On Zr it would change the volume by +2.1 Å³, and has 4 Si at 2.57 Å and 4 Se at 2.95 Å.", "No site between the atoms was calculated. Each cell was relaxed again after the Ga had been pushed 0.3 Å off its place, so that no symmetry could hold it. That gained no more than 0.02 eV. A lower form may still have been missed. Zero-point motion and the entropy of vibrations are left out."]}, "run_times": {"this_property": ["Choice of a supercell: 3 s on 16 vCPUs (AMD EPYC).", "r²SCAN single point, 3 runs (6 atoms, 1,600 k-points): 13 to 14 s each on 4 vCPUs (AMD EPYC), summing to 40 s.", "r²SCAN single point, 6 runs (48 atoms): from 26 s (16 k-points, spin-polarised) to 59 s (200 k-points) on 16 vCPUs (AMD EPYC), summing to 4.2 min.", "r²SCAN relaxation in a fixed cell, 9 runs (48 atoms, 16 k-points): from 17 s (4 steps) to 43 s (5 steps) on 16 vCPUs (AMD EPYC), summing to 4.1 min.", "Together these used 2.3 vCPU-hours.", "Its runs, timed or not, include those on the perfect crystal, but not any shared ones behind its elements' energies and its competing phases."]}}